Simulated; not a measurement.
{"formula": "Ti4CuGa", "space_group": "Cmmm", "property": "magnetic ground state among collinear orders", "method": {"name": "r²SCAN", "program": "dft", "known_error": "On metals with no moment on V to Ni or in an f shell in our tests, it told rightly whether a magnet has a net moment or is an antiferromagnet in 4 of 7, gave moments to 7 of 18 that have no magnetic order, and made weak magnets' moments several times too large. Its competing phases and elements may have used any of our builds. Put on one zero, their energies agreed within 0.13 meV per atom in nine of ten, but about one magnetic run in fifty ended in another state."}, "structure": {"cell": {"a": 4.27, "b": 10.393, "c": 4.277}, "sites": [["Ti", "4i", 0, 0.3378, 0], ["Ti", "4j", 0, 0.1624, 0.5], ["Cu", "2a", 0, 0, 0], ["Ga", "2c", 0.5, 0, 0.5]], "relaxed_in": "r²SCAN", "starting_structure": "a calculated one from the Alexandria database"}, "values": {"magnetic_order": "none", "kind_of_order_is_decided_in_this_method": true, "net_moment_μB_per_formula_unit": 0.0}, "ground_state": {"method": "r²SCAN", "program": "dft", "energy_above_hull_meV_per_atom": 51}, "notes_on_the_results": {"notes": ["No lower state came from starting with parallel or opposed spins."]}}